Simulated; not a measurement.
{"material": "amorphous Al₂Sr₂O₅ on monolayer WS₂", "family": "amorphous insulators on monolayer channels", "design": {"channel": "WS2", "host": "Sr", "guest": "Al", "share": 0.5, "nitrogen": 0}, "what": "band alignment of amorphous Al₂Sr₂O₅ and monolayer WS₂, as the mean of 7 stacks", "method": "A stack is periodic, with one perfect trigonal prismatic sheet of 12 formula units between the two faces of a film of the insulator. The film was melted and quenched alone by the learned potential PET-MAD, with every mass set to 25 u, and four hydrogens on each face, which extra anions balance (two H₂O in an oxide). Restraints kept it within 21 Å, the anions apart, and each hydrogen on an anion near its face. That potential, with D3's dispersion, laid the sheet on the film and set the stack's height. Then r²SCAN+rVV10 relaxed its atoms for up to about eight steps at Γ, and r²SCAN at one other k-point lined up the sheet and the film's middle by the potentials at their atoms. The insulator's edges are medians over 6 cells of the glass alone, which PET-MAD quenched and r²SCAN relaxed. They are from PBE0 with 1/ε∞ of exact exchange, in one snapshot of PET-MAD's zero-point and 300 K vibrations. The sheet is cut from the 2H crystal, as r²SCAN+rVV10 relaxes that. Its edges are the free sheet's in HSE06, each moved as spin–orbit coupling moves r²SCAN's. The code is our DFT code, but for the crystal, the spin–orbit shifts and the glass's ε∞, which are VASP's. VASP is version 6.6.1, in our patched build r9 for the channel, and our patched build r10 for the permittivity. Stacks and cells of the glass are tested by their structures, with limits of our own, and those that fail are left out of the means. A stack fails if its film flew apart in the melt, if its film is polarised, if it holds a molecule of N₂, or if it partly crystallised. A cell of the glass fails for either of the last two reasons, and also counts as partly crystallised if neighbouring cations' bond-order vectors q₆ overlap by over 0.5 on average. One with a bond between two anions is also run in r²SCAN on 2×2×2 k-points, and fails unless it has a gap of at least 0.5 eV there. Any that fail several tests are counted under only one. The method's own check against measurements was made without these tests. A film counts as polarised if its ions' formal charges, such as −2 for O, add up to a dipole of over 15 e Å, or if its potential varies by over 1 eV with depth. That potential is r²SCAN's at the atoms, less the bulk glass's, averaged over each of six layers 3 Å deep, and without the part that the two surfaces share in the median of this design's films. PET-MAD gives forces in two ways, as the gradient of its energy and by a quicker direct prediction, which needn't agree with it. The glass alone was quenched with the gradient. The stacks, and the glasses in the method's own check against measurements, were quenched with the direct forces. The optical permittivity is from r²SCAN in VASP.", "check_against_measurements": {"summary": "This method failed its check, against 20 barriers for holes by photoemission on MoS₂ and WS₂ of one or more layers. A change of insulator was 1.31 eV off (root mean square), where 0.5 was allowed and predicting no change gives 1.28. The values were 1.0 eV off, and the worst, one each of TiO₂ and ZnO, 2.5 eV. Three changes of channel on silica were 0.95 eV off, against 0.57. Six conduction edges by internal photoemission were from 0.4 eV too low to 1.4 eV too high. These figures are from before hydrogen was tethered to the anions in the melt. The channel's gap, which the barrier for electrons subtracts, is unchecked, as are the density, the permittivity and the bonds.", "properties": {}}, "caveats": ["A stack has a gap if r²SCAN gives it over 0.3 eV at its one k-point. The others are averaged in, and the mean is unsound if they are the majority.", "By our own rule, a cell is partly crystallised if its cations' strongest Bragg peak is over half a perfect crystal's. Glassy ones have 0.15 to 0.4 of it, and some lie between.", "The hybrid's gaps of these glasses can miss those of real films by about 2 eV either way. Silica's is 9.9 eV against a measured 8.9 (Afanas'ev and Stesmans, 2000).", "The quick quench leaves defects in some films, such as molecules of water, or silicon with under four anions."], "caution": "Some of these results are doubtful; see the notes after them.", "against_photoemission": "This very pair wasn't compared. In the check's Al₂O₃ on monolayer WS₂, the barrier for holes is 0.32 eV above one group's measured value. This design may miss by another amount.", "percent_of_stacks_with_a_gap": 100.0, "channel_gap_ev": 2.09, "values": {"electron_barrier_ev": 3.2, "hole_barrier_ev": 0.836, "insulator_gap_ev": 6.126, "density_g_cm3": 3.651, "optical_permittivity": 2.819}, "standard_errors_of_sampling": {"electron_barrier_ev": 0.114, "hole_barrier_ev": 0.098, "insulator_gap_ev": 0.089, "density_g_cm3": 0.038, "optical_permittivity": 0.02}, "standard_deviation_between_stacks_ev": 0.195, "with_the_glass_edges_from": {"r2scan": {"electron_barrier_ev": 2.411, "hole_barrier_ev": -0.841}, "hse06": {"electron_barrier_ev": 2.637, "hole_barrier_ev": -0.066}, "dielectric_dependent_pbe0_at_rest": {"electron_barrier_ev": 3.272, "hole_barrier_ev": 0.99}}, "tests_of_the_structures": {"stacks": {"calculated": 16, "passed": 7, "polarised": 9}, "cells_of_the_glass": {"calculated": 6, "passed": 6}}, "estimate_for_four_sheets": {"how": "No such stack was calculated. Four free sheets' edges are placed by the potentials at their outermost sheet's atoms, in the monolayer's line-up. They are from a 6×6 k-mesh, which can widen the gap by about 0.1 eV.", "electron_barrier_ev": 3.235, "hole_barrier_ev": 1.217, "channel_gap_ev": 1.674}, "definitions": "The barrier for holes is the channel's valence edge less the insulator's, and that for electrons is the insulator's conduction edge less the channel's. By our own rule, the glass's valence edge passes over one filled level for every 20 anions, which in oxides usually puts it 0.2 to 0.7 eV under the highest, and with nitrogen can put it further. Its conduction edge passes over up to as many empty levels that are spread over fewer than ten atoms.", "notes_on_the_results": {"caveats": ["The barriers rest on the dipoles of the film's faces, which the potential and the assumed amount of hydrogen set, and the standard errors leave that out. The potential feels no long-range field, and nothing keeps a film unpolarised. So a stack's barriers are for the film's middle, between faces whose own can differ by up to 1 eV in the stacks that count. An insulator that is grown on a sheet may meet it quite differently, and its screening of the sheet's gap isn't included."]}, "run_times": ["r²SCAN and HSE06 on the channel in our DFT code, 2 runs (3 to 12 atoms): 22 to 28 s each on 16 vCPUs (AMD EPYC, Intel Xeon).", "melt and quench of the film with PET-MAD, 16 runs (138 atoms): 808 to 5,448 s each on 4 vCPUs (AMD EPYC, Intel Xeon).", "relaxation of the sheet on the film with PET-MAD and D3, 16 runs (174 atoms): 375 to 2,332 s each on 4 vCPUs (AMD EPYC).", "r²SCAN+rVV10 relaxation of the stack in our DFT code, 16 runs (174 atoms): 80 to 173 s each on 16 vCPUs (AMD EPYC).", "melt, quench and vibrations of the glass with PET-MAD, on its energy's gradient, 6 runs (108 atoms): 2,146 to 4,028 s each on 4 vCPUs (AMD EPYC, Intel Xeon).", "r²SCAN relaxation of the glass in our DFT code, 6 runs (108 atoms): 80 to 471 s each on 16 vCPUs (AMD EPYC, Intel Xeon).", "levels of the glass in our DFT code, once with HSE06 and twice with dielectric-dependent PBE0, 6 runs (108 atoms): 180 to 767 s each on 16 vCPUs (AMD EPYC, Intel Xeon)."]}